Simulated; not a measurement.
{"formula": "MgSn3Te4", "space_group": "P4/mmm", "property": "relaxed structure and formation energy", "method": {"name": "r²SCAN+rVV10", "program": "our DFT code", "known_error": "On compounds with a large volume per atom in our tests, it missed measured formation enthalpies by 0.06 eV per atom and volumes by 1.7% on average. Its competing phases and elements may have used any of our builds. Put on one zero, their energies agreed within 0.13 meV per atom in nine of ten, but about one magnetic run in fifty ended in another state."}, "notes": ["A learned potential took the relaxation's first steps, and DFT finished it. No distortion of lower symmetry was looked for, except any that an order of spins or orbitals brings, so the crystal may be unstable against one.", "The values with spin–orbit coupling rest on a further run, with no atom moved. All the others leave it out. In our tests on six compounds, our DFT code and VASP differed by 0.01 eV per atom on average in the coupling's effect on the formation energy.", "The hull is built from a list of measured and predicted phases of these elements, in the same method. Most of those were relaxed by a learned potential and then loosely by DFT, which in a few left the potential's cell as it was.", "A label such as Sn1 counts that element's sites, in the structure's order.", "The formation energy is relative to hcp Mg, grey Sn and trigonal Te.", "Our list of phases has no other structure of this formula, so none was compared."], "caution": "Some of these results are doubtful; see the notes after them.", "structure": {"cell": {"a": 4.432, "c": 12.427}, "sites": [["Mg", "1a", 0, 0, 0], ["Sn", "1b", 0, 0, 0.5], ["Sn", "2h", 0.5, 0.5, 0.2464], ["Te", "1c", 0.5, 0.5, 0], ["Te", "1d", 0.5, 0.5, 0.5], ["Te", "2g", 0, 0, 0.2389]], "relaxed_in": "r²SCAN+rVV10", "before_relaxation": {"source": "a calculated one from the Alexandria database", "space_group": "P4/mmm", "cell": {"a": 4.477, "c": 12.558}, "sites": [["Mg", "1a", 0, 0, 0], ["Sn", "1b", 0, 0, 0.5], ["Sn", "2h", 0.5, 0.5, 0.246], ["Te", "1c", 0.5, 0.5, 0], ["Te", "1d", 0.5, 0.5, 0.5], ["Te", "2g", 0, 0, 0.2385]]}}, "values": {"formation_energy_eV_per_atom": -0.438, "energy_above_hull_meV_per_atom": 32, "cohesive_energy_eV_per_atom": 3.22, "band_gap_eV": 0.0, "states_at_fermi_level_per_eV_per_atom": 0.008, "unenhanced_sommerfeld_coefficient_mJ_per_K2_per_mol_of_atoms": 0.02, "density_g_per_cm3": 6.06, "volume_Å3_per_atom": 30.52, "magnetic_order": "none", "formation_energy_with_spin_orbit_eV_per_atom": -0.425, "band_gap_with_spin_orbit_eV": 0.0, "states_at_fermi_level_with_spin_orbit_per_eV_per_atom": 0.005, "dimensions_of_bonding": 3, "is_polar": false, "nearest_neighbours_Å": {"Mg–Te": 2.97, "Sn–Te": 3.06}, "neighbours": {"Mg": "6 Te (2 at 2.97 and 4 at 3.13 Å) [MgTe₆ octahedron]", "Sn1": "6 Te (4 at 3.13 and 2 at 3.25 Å) [SnTe₆ octahedron]", "Sn2": "6 Te (1 at 3.06, 4 at 3.14 and 1 at 3.15 Å) [SnTe₆ octahedron]", "Te1": "2 Sn at 3.06 Å and 4 Mg at 3.13 Å", "Te2": "6 Sn (4 at 3.13 and 2 at 3.15 Å)", "Te3": "1 Mg at 2.97 Å and 5 Sn (4 at 3.14 and 1 at 3.25 Å)"}, "lowest_mixture_of_other_formulas": [{"formula": "SnTe", "space_group": "Fm-3m", "share_of_atoms": 0.75, "formation_energy_eV_per_atom": -0.283, "structure_is_from": "the Materials Project"}, {"formula": "MgTe", "space_group": "P6_3mc", "share_of_atoms": 0.25, "formation_energy_eV_per_atom": -1.029, "structure_is_from": "the Materials Project"}], "energy_above_that_mixture_meV_per_atom": 32}, "notes_on_the_results": {"notes": ["The states at the Fermi level are averaged over about 0.1 eV. The mesh of k-points doesn't resolve so few, so they and the Sommerfeld coefficient are only rough.", "Through its 6 Te, Mg shares edges with 4 Mg and 8 Sn, and corners with 4 Mg (Mg–Te–Mg 180°) and 2 Sn. Through its 6 Te, Sn1 shares edges with 12 Sn, and corners with 2 Mg and 4 Sn (Sn–Te–Sn 180°). Through its 6 Te, Sn2 shares edges with 4 Mg and 8 Sn, and corners with 6 Sn (Sn–Te–Sn 177 to 180°).", "No moments survive from a start with parallel spins.", "It has no gap, as the valence and conduction bands overlap, by at least 0.21 eV.", "With spin–orbit coupling it has no gap, as the valence and conduction bands touch. Without it there is none, as they overlap by at least 0.21 eV."]}, "run_times": {"relaxation_and_ground_state": ["The learned potential PET-MAD, first guess at the structure, which DFT may not use (8 atoms): 15 s on 4 vCPUs (AMD EPYC).", "Our DFT code, r²SCAN+rVV10 single point, 3 runs (8 atoms): from 14 s (144 k-points) to 15 s (36 k-points, spin-polarised) on 4 vCPUs (AMD EPYC), summing to 43 s.", "Our DFT code, r²SCAN+rVV10 relaxation (8 atoms, 100 k-points, 5 steps): 17 s on 4 vCPUs (AMD EPYC).", "Our DFT code, r²SCAN+rVV10 single point with band energies, 2 runs (8 atoms, 196 k-points): 14 s (bands at 111 k-points) and 14 s (bands at 288 k-points) on 16 vCPUs (AMD EPYC).", "Our DFT code, r²SCAN+rVV10 single point with band energies (8 atoms, 196 k-points, bands at 7 k-points): 8 s on 4 vCPUs (AMD EPYC).", "Our DFT code, r²SCAN+rVV10 single point with density of states (8 atoms, 147 k-points, 1,176-point k-mesh for the density of states): 12 s on 16 vCPUs (AMD EPYC).", "Our DFT code, r²SCAN+rVV10+SOC single point with density of states (8 atoms, 147 k-points, 1,176-point k-mesh for the density of states): 25 s on 16 vCPUs (AMD EPYC).", "Our DFT code, r²SCAN+rVV10+SOC single point with band energies (8 atoms, 147 k-points, bands at 11 k-points): 10 s on 16 vCPUs (AMD EPYC).", "Together these used 26 vCPU-minutes."]}}